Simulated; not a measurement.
{"what": "The passage of one Bi atom through monolayer 1T-ZrS₂ with two S vacancies, one in each face and as close as they can be.", "series": ["Metals through monolayer 1T-ZrS₂ with two S vacancies, one in each face and as close as they can be (the metal changes)", "Bi through openings in monolayer 1T-ZrS₂ (the opening changes)", "Bi through sheets with two chalcogen vacancies, one in each face and as close as they can be (the sheet changes)"], "method": "Plane-wave PAW DFT in our DFT code, with a smooth cutoff about 330 eV, Gaussian smearing of 0.01 eV, a dipole correction and a search for lower electronic states at each minimum and top. Structures, and every value that names no other method, are from r²SCAN+rVV10 on Γ alone, at its own lattice constant. The values of HSE06+rVV10, rev-vdW-DF2, RPBE are single points at those structures, and not their own minima or saddles. HSE06's rVV10 has our DFT code's own fitted damping. RPBE has no dispersion. Each value under energies includes the change that r²SCAN+rVV10 gave on a Γ-centred 3×3 k-mesh. The periodic cell is neutral, with one guest, and the sheet free-standing, with no substrate, metal film or field. Energies are static, with no zero-point or thermal terms, and with collinear spin and no spin–orbit coupling.", "search": "The learned potential PET-MAD-S 1.6 proposed the structures: it dropped the atom on up to ten spots of each face (or of one, where they're alike) and put it at 16 random places in the sheet, all within 3.4 Å of the defect's middle, and relaxed 9 ways through, of which 2 had their minima relaxed in DFT. The minima and tops given here were then relaxed in r²SCAN+rVV10, with every atom free and the cell fixed, the tops by a climbing elastic band. The atom was also dropped into the widest channel in r²SCAN+rVV10 itself. The path is the lowest over all those hops, which may be joined through copies by symmetry. Hops that looked far lower than the highest weren't climbed. No path was tried on which the atom stays behind in place of one of the sheet's, so a lower route may exist.", "lab_check": "The barriers are unchecked, as we found no measured one for a metal's passage through a known opening. Against related measurements, mostly on supported sheets or bulk crystals, r²SCAN+rVV10 missed two of our marks. Taking a top under the free atom's energy plus 0.3 eV as passable, it gave 4 of 5 reported outcomes (3 of them inferred with DFT's help), but not the only one that was blocked, Au at bilayer silica. For K on graphene it gave a binding 46% (0.46 eV) stronger, and a height just over 7% lower, than those on graphite, against marks of 25% and 7%. It met our marks on 6 bond lengths in graphene's holes (1.2% off on average; 4 are EXAFS fits of N-doped carbon powders) and on adatoms' sites and magnetism (5 of 6 right, but not Co's site).", "known_errors": "The search can miss a lower path or minimum. A second one, with other random starts and twice the effort, moved 5 of 58 random cases' barriers by over 0.1 eV: one down by 0.4 eV (53%), and four up by 8 to 14%. Another learned potential led DFT to a barrier over 0.1 eV lower in 2 of 27 (by 4 to 5%), and to such a deeper minimum in 1 of 28 (by 7% of its binding). Cells about twice as large moved 10 barriers by 0.05 eV on average (1.5% of their mean, but 45% of the smallest), and their binding energies by up to 7%, though the cases that depend most on the k-mesh weren't among them. In 4 cases VASP, on the same structures, differed by up to 0.02 eV in the barrier (at most 8%) and up to 0.13 eV in the binding energy (29% of that one).", "definitions": "A minimum counts if the guest has pulled none of the sheet's atoms from its place and lies within 4.2 Å of the defect's axis, or else only where no other was found. A landing is the lowest such one that an atom dropped from that side relaxed into, which can lie within the sheet, or at which the proposed paths stopped at over 1.9 Å from the middle on that side, if the way from there has the same top. A barrier is the path's top over that landing, so it leaves out the energy to get away again afterwards. The binding energy is the free atom's and the empty sheet's, less that of the deepest minimum that counts, which needn't lie on the path. A height is over the sheet's middle plane, as that lies about the atom. The solid metal is rhombohedral Bi.", "doubts": ["Some of these results are doubtful; see the notes after them."], "empty_sheet": {"cell": "Zr16S30", "unstrained_lattice_constant_A": 3.678, "faces_are_alike": true, "widest_straight_channel_radius_to_the_nuclei_A": 2.24, "cell_moment_muB": {"r²SCAN+rVV10": 2.0, "HSE06+rVV10": 2.0, "rev-vdW-DF2": 2.0, "RPBE": 2.0}, "about_the_moments": "On the finer k-mesh r²SCAN+rVV10 gives the cell 2.22 μB, so these moments, and the splitting of any levels, come partly from the coarser one.", "highest_filled_and_lowest_empty_level_from_the_upper_vacuum_eV": {"r²SCAN+rVV10": [-5.22, -5.12], "HSE06+rVV10": [-5.25, -4.98]}, "about": "This is the lowest form that was found from starts near the plain cut. One whose atoms have hopped to other sites could be lower.", "largest_move_as_the_opening_relaxed_A": 0.41}, "free_atom_moment_muB": {"r²SCAN+rVV10": 3.0, "HSE06+rVV10": 3.0, "rev-vdW-DF2": 3.0, "RPBE": 3.0}, "outcome": "In r²SCAN+rVV10 the opening holds the atom 2.8 eV more tightly than the perfect sheet does, so getting away costs more than passing.", "energies": {"barrier_from_above_eV": {"r²SCAN+rVV10": 2.0, "HSE06+rVV10": 1.93, "rev-vdW-DF2": 1.65, "RPBE": 1.79}, "binding_energy_eV": {"r²SCAN+rVV10": 3.35, "HSE06+rVV10": 3.77, "rev-vdW-DF2": 3.32, "RPBE": 2.38}, "top_over_the_free_atom_eV": {"r²SCAN+rVV10": -1.35, "HSE06+rVV10": -1.84, "rev-vdW-DF2": -1.67, "RPBE": -0.59}, "deepest_minimum_over_the_solid_metal_eV": {"r²SCAN+rVV10": -0.8}, "top_over_the_solid_metal_eV": {"r²SCAN+rVV10": 1.2}, "deepest_minimum_over_an_adatom_on_the_perfect_sheet_eV": {"r²SCAN+rVV10": -2.84, "HSE06+rVV10": -3.26, "rev-vdW-DF2": -2.56, "RPBE": -2.13}, "top_over_an_adatom_on_the_perfect_sheet_eV": {"r²SCAN+rVV10": -0.84, "HSE06+rVV10": -1.33, "rev-vdW-DF2": -0.91, "RPBE": -0.34}}, "agreement": {"barrier_from_above": "The 4 functionals span 0.35 eV (18% of r²SCAN+rVV10's value), and agree on the sign.", "binding_energy": "The 4 functionals span 1.39 eV (41% of r²SCAN+rVV10's value), and agree on the sign.", "top_over_the_free_atom": "The 4 functionals span 1.25 eV (93% of r²SCAN+rVV10's value), and agree on the sign."}, "rates": {"about": "log₁₀ of the passages a second of an atom at the upper landing, by Arrhenius's law with an assumed, and not calculated, attempt frequency of 10¹³ per second. It leaves out getting away on the far side, and the atom's leaving by easier ways.", "at_100_C": {"r²SCAN+rVV10": -14.0, "HSE06+rVV10": -13.1, "rev-vdW-DF2": -9.3, "RPBE": -11.2, "spread_in_decades": 4.7}, "at_400_C": {"r²SCAN+rVV10": -2.0, "HSE06+rVV10": -1.4, "rev-vdW-DF2": 0.6, "RPBE": -0.4, "spread_in_decades": 2.6}}, "landing_from_above": {"height_A": 2.04, "nearest_neighbours_A": {"Zr": [2.92, 2.92, 2.94]}, "guest_hirshfeld_moment_muB": 0.01, "guest_bader_charge_e": -0.87, "largest_move_of_a_sheet_atom_A": 0.59, "cell_moment_muB": {"r²SCAN+rVV10": 1.0, "HSE06+rVV10": 1.0, "rev-vdW-DF2": 1.0, "RPBE": 1.0}, "about_the_moments": "On the finer k-mesh r²SCAN+rVV10 gives the cell 0.78 μB, so these moments, and the splitting of any levels, come partly from the coarser one.", "highest_filled_and_lowest_empty_level_from_the_upper_vacuum_eV": {"r²SCAN+rVV10": [-5.31, -5.15], "HSE06+rVV10": [-5.36, -5.01]}}, "top_of_the_path": {"height_A": 0.0, "nearest_neighbours_A": {"Zr": [2.73, 2.73, 3.33, 3.33]}, "guest_hirshfeld_moment_muB": 0.01, "guest_bader_charge_e": -0.33, "largest_move_of_a_sheet_atom_A": 0.86, "cell_moment_muB": {"r²SCAN+rVV10": 1.0, "HSE06+rVV10": 1.0, "rev-vdW-DF2": 1.0, "RPBE": 1.0}, "about_the_moments": "On the finer k-mesh r²SCAN+rVV10 gives the cell 0.76 μB, so these moments, and the splitting of any levels, come partly from the coarser one.", "highest_filled_and_lowest_empty_level_from_the_upper_vacuum_eV": {"r²SCAN+rVV10": [-5.33, -5.18], "HSE06+rVV10": [-5.37, -5.03]}, "energy_of_bending_the_sheet_alone_eV": 1.4}, "path": {"about": "From above to below, in r²SCAN+rVV10, without the finer mesh. Energies count from the landing from above, and the images' include the smearing's entropy.", "steps": [{"minimum_eV": 0.0, "height_A": 2.04, "nearest_neighbours_A": {"Zr": [2.92, 2.92, 2.94]}}, {"hop": "climbed", "top_eV": 1.47, "images_height_A": [2.04, 1.89, 1.36, 0.9, 0.0, -0.83, -1.39, -1.94, -2.04], "images_eV": [0.0, 0.24, 1.06, 1.27, 1.47, 1.29, 1.05, 0.15, 0.0], "images_cell_moment_muB": [1.0, 1.0, 1.0, 1.0, 1.0, 1.0, 1.0, 1.0, 1.0]}, {"minimum_eV": 0.0, "height_A": -2.04, "nearest_neighbours_A": {"Zr": [2.92, 2.92, 2.94]}}], "crosses_this_far_from_the_axis_A": 0.0}, "structures": {"about": "Cartesian positions in Å, from r²SCAN+rVV10, of the guest and of 24 of the sheet's atoms about its way.", "cell": [[14.714, 0.0, 0.0], [-7.357, 12.742, 0.0], [0.0, 0.0, 17.0]], "empty": ["Zr -1.08 1.88 0.00", "Zr -2.81 4.87 0.00", "S -0.90 3.76 1.49", "S -2.80 2.66 -1.49", "Zr 2.81 -4.87 0.00", "Zr 1.08 -1.88 0.00", "S 2.80 -2.66 1.49", "S 0.90 -3.76 -1.49", "Zr 3.03 1.75 -0.27", "S 4.54 0.57 1.35", "S 2.62 -0.50 -1.39", "Zr 0.93 4.80 -0.05", "S 2.76 3.65 1.35", "S 0.88 2.52 -1.39", "Zr 4.62 -1.59 -0.05", "S 4.75 2.74 -1.58", "S -4.75 -2.74 1.58", "Zr -4.62 1.59 0.05", "S -2.62 0.50 1.38", "S -4.54 -0.57 -1.35", "Zr -0.93 -4.80 0.05", "Zr -3.03 -1.75 0.27", "S -0.88 -2.52 1.39", "S -2.76 -3.65 -1.35"], "landing_from_above": ["Bi 0.90 0.52 2.25", "Zr -0.92 1.90 0.44", "Zr -2.79 4.82 -0.13", "S -0.95 3.99 1.59", "S -2.64 2.57 -1.36", "Zr 2.78 -4.83 -0.13", "Zr 1.19 -1.75 0.44", "S 2.99 -2.82 1.59", "S 0.91 -3.57 -1.35", "Zr 2.72 1.57 0.20", "S 4.71 0.48 1.47", "S 2.62 -0.55 -1.23", "Zr 0.96 4.83 -0.03", "S 2.77 3.84 1.47", "S 0.83 2.54 -1.23", "Zr 4.66 -1.58 -0.03", "S 4.54 2.62 -1.39", "S -4.79 -2.76 1.52", "Zr -4.59 1.59 -0.02", "S -2.77 0.47 1.45", "S -4.50 -0.58 -1.41", "Zr -0.91 -4.76 -0.02", "Zr -3.03 -1.75 0.29", "S -0.98 -2.63 1.45", "S -2.75 -3.61 -1.41"], "top_of_the_path": ["Bi 0.00 0.00 0.00", "Zr -1.17 2.37 -0.71", "Zr -2.87 4.99 -0.18", "S -0.92 3.82 1.20", "S -3.16 2.92 -1.93", "Zr 2.87 -4.99 0.17", "Zr 1.17 -2.37 0.71", "S 3.16 -2.92 1.93", "S 0.92 -3.81 -1.20", "Zr 2.86 1.70 -0.23", "S 4.49 0.63 1.44", "S 2.49 -0.75 -1.02", "Zr 0.94 4.93 -0.17", "S 2.64 3.64 1.32", "S 1.04 2.85 -1.75", "Zr 4.63 -1.66 0.23", "S 4.65 2.65 -1.53", "S -4.65 -2.65 1.53", "Zr -4.63 1.66 -0.23", "S -2.49 0.75 1.02", "S -4.49 -0.63 -1.44", "Zr -0.94 -4.93 0.17", "Zr -2.86 -1.70 0.23", "S -1.04 -2.85 1.75", "S -2.64 -3.64 -1.32"]}, "notes_on_the_results": {"doubts": ["The finer k-mesh moved r²SCAN+rVV10's binding energy from 2.87 to 3.35 eV, so it probably depends on the cell's size too. On that mesh the guest leaves a band partly filled, which at this coverage costs an energy that a lone atom wouldn't pay.", "The finer k-mesh moved r²SCAN+rVV10's barrier from 1.48 to 2.00 eV, so it probably depends on the cell's size too. On that mesh the guest leaves a band partly filled, which at this coverage costs an energy that a lone atom wouldn't pay."]}, "run_times": ["relaxation with r²SCAN+rVV10 in our DFT code (3 atoms): 7 s on 8 vCPUs (AMD EPYC).", "starting structures, relaxed by the learned potential PET-MAD-S 1.6 (46 atoms): 48 s on 4 vCPUs (AMD EPYC).", "r²SCAN+rVV10 relaxations in our DFT code, with searches for lower electronic states, 20 runs (46 to 47 atoms): 134 to 474 s each on 16 vCPUs (AMD EPYC, AMD EPYC 9755, Intel Xeon).", "a search for resting places and paths, by the learned potential PET-MAD-S 1.6 (47 atoms): 249 s on 8 vCPUs (Intel Xeon).", "r²SCAN+rVV10 climbing elastic band in our DFT code, with a search for lower electronic states at its top, 2 runs (47 atoms): 629 to 1,119 s each on 16 vCPUs (AMD EPYC, Intel Xeon).", "single points in our DFT code, with searches for lower electronic states, by r²SCAN+rVV10, rev-vdW-DF2, RPBE, 4 runs (1 to 47 atoms): 45 to 1,598 s each on 16 vCPUs (AMD EPYC, Intel Xeon).", "HSE06+rVV10 single point in our DFT code, started from r²SCAN+rVV10's, with searches for lower electronic states, 2 runs (47 atoms): 29 to 45 s each on one H100.", "single points in our DFT code, with searches for lower electronic states, by r²SCAN+rVV10 (46 atoms): 70 s on 16 vCPUs (Intel Xeon).", "HSE06+rVV10 single point in our DFT code, started from r²SCAN+rVV10's, with searches for lower electronic states, 2 runs (1 to 46 atoms): 12 to 54 s each on one H200.", "r²SCAN+rVV10 relaxation of the solid metal in our DFT code (2 atoms): 10 s on 8 vCPUs (AMD EPYC)."]}